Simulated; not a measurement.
{"formula": "HoScO3", "space_group": "Pnma", "property": "refractive index and optical absorption", "method": {"name": "r²SCAN by independent particles, moved to HSE06's gap, without excitons, local fields, phonons or spin–orbit coupling", "program": "our DFT code"}, "notes": ["The 4f electrons of Ho are held in the core, so every transition from or to them is missing, and the real crystal can absorb light below these onsets.", "The onsets share the error of HSE06's gap. In our tests on 19 crystals other than halides to which it gave over 6 eV, HSE06 missed the measured gap, mostly an edge of absorption, by 0.65 eV on average, and was usually too narrow.", "The remaining notes are on the crystal's structure and ground state.", "Ho is calculated as trivalent, with its 4f electrons held in the core, so their moment and levels are left out. Its PAW file is pslibrary's, regenerated with an added f projector that was set by agreement with VASP.", "The gap in r²SCAN is usually too narrow, but the 4f levels that are left out, above all Pr's and Tb's, can really lie inside a wide gap, and make the real one narrower still."], "caution": "The crystal's structure or ground state is in some doubt; see the notes after the results.", "values": {"refractive_index_at_long_wavelengths": 1.99, "electronic_permittivity": 3.96, "refractive_index_at_589_nm": 2.02, "refractive_index_at_589_nm_by_polarisation": {"along a": 2.04, "along b": 1.99, "along c": 2.04}, "birefringence_at_long_wavelengths": 0.05, "birefringence_at_589_nm": 0.053, "abbe_number": 46, "onset_of_direct_absorption_at_1_per_μm_eV": 6.5, "onset_above_band_gap_eV": 0.11, "onset_of_direct_absorption_at_10_per_μm_eV": 6.74, "direct_absorption_at_589_nm_per_μm": 0, "efficiency_of_an_ideal_solar_cell_0.5_μm_thick_by_direct_absorption_percent": 0.0}, "structure": {"cell": {"a": 5.691, "b": 7.894, "c": 5.388}, "sites": [["Ho", "4c", 0.064, 0.25, 0.4789], ["Sc", "4a", 0, 0, 0], ["O", "4c", 0.4416, 0.25, 0.6327], ["O", "8d", 0.1933, 0.5694, 0.6903]], "relaxed_in": "r²SCAN", "starting_structure": "a measured one from the Crystallography Open Database"}, "measured": ["The measured optical gap is 5.95 eV, extrapolated as a direct gap, at an unstated temperature, by spectroscopic ellipsometry, on a film, taken here to be of the form with space group Pnma (Christen et al., Applied Physics Letters, 2006). The calculation holds the 4f electrons of Ho in the core, and so leaves out their levels, which may set a measured gap.", "A measured optical gap includes the effect of vibrations, which usually narrow it, by as much as 1 eV in the widest gaps. The exciton's binding lowers it too, and only some calculations include that. It can lie above a calculated one where the gap is indirect or forbidden, or where it is read from a Tauc plot, which depends on the kind of transition that is assumed."], "ground_state": {"method": "r²SCAN", "program": "our DFT code", "energy_above_hull_meV_per_atom": 21, "magnetic_order_without_4f_moments": "none"}, "notes_on_the_results": {"notes": ["Every transition is moved up by 1.28 eV, which makes the least direct gap 6.40 eV, as in HSE06. That is also its band gap, to within 0.02 eV.", "The transition across r²SCAN's least direct gap, at Γ, is weak: its Kane energy 2|p|²/m is 0.32 eV, as a mean over polarisations (0.97 along a, 0.00 along b and 0.00 along c). The first transition at that point whose mean Kane energy is 1 eV or more lies 0.76 eV higher.", "Some polarisation reaches 1 per μm at 6.43 eV, and at 6.56 eV all of them do, a spread of 0.13 eV. By axis, it is first reached at 6.43 eV along a, 6.56 eV along b and 6.56 eV along c.", "Up to 13 eV, the mean ε₂, smoothed, has peaks of 5.7 at 7.9 eV and 7.0 at 9.9 eV.", "The remaining notes are on the crystal's structure and ground state.", "Only estimates put some other structures of this formula higher, so one may still be lower. They rest on stored DFT results in VASP's r²SCAN, shifted by a fit to the scale of our DFT code's r²SCAN. Only the shift depends on structures that a learned potential relaxed."], "on_the_method": {"known_error": "We have no test with 4f electrons held in the core, and in our tests on 54 other crystals with direct gaps over 1.2 eV, it missed the refractive index measured below the gap by 3% on average."}}, "run_times": {"this_property": ["Our DFT code, HSE06 single point with band energies (20 atoms, 24 k-points, bands at 4 k-points): 65 s on 16 vCPUs (AMD EPYC).", "Our DFT code, r²SCAN single point with independent-particle optics, 2 runs (20 atoms, 72 k-points): 24 s (1 k-point for the optics, 76 empty bands) and 6.2 min (95 empty bands) on 4 vCPUs (AMD EPYC).", "Together these used 44 vCPU-minutes."]}}